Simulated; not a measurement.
{"formula": "GeS2F12", "space_group": "Pnnm", "property": "refractive index and optical absorption", "method": {"name": "r²SCAN+rVV10 by independent particles, moved to HSE06's gap, without excitons, local fields, phonons or spin–orbit coupling", "program": "dft", "known_error": "In our tests on three crystals of molecules or rare-gas atoms the refractive index was 6 to 9% too high, partly because their relaxed cells are denser than the measured ones."}, "notes": ["The onsets rest on HSE06's gap, which is too narrow in such crystals, and leave out excitons, which lower a real edge and so take back much of that error, or reverse it. In our two tests, that gap lay 0.3 and 0.4 eV above the measured edge of absorption.", "Coordinates of k are in the reciprocal axes of the conventional cell.", "The remaining notes are on the crystal's structure and ground state.", "In a crystal of molecules, the gap in r²SCAN+rVV10 was typically 35 to 45% narrower than by G₀W₀ in our tests."], "structure": {"cell": {"a": 7.355, "b": 9.301, "c": 6.091}, "sites": [["Ge", "2a", 0, 0, 0], ["S", "4g", 0.4173, 0.2609, 0], ["F", "4g", 0.1309, 0.1643, 0], ["F", "4g", 0.3883, 0.6757, 0], ["F", "8h", 0.0476, 0.6527, 0.3126], ["F", "8h", 0.1454, 0.9252, 0.2085]], "relaxed_in": "r²SCAN+rVV10", "starting_structure": "a calculated one from the Materials Project"}, "values": {"refractive_index_at_long_wavelengths": 1.48, "electronic_permittivity": 2.19, "refractive_index_at_589_nm": 1.49, "refractive_index_at_589_nm_by_polarisation": {"along a": 1.47, "along b": 1.49, "along c": 1.52}, "birefringence_at_long_wavelengths": 0.046, "birefringence_at_589_nm": 0.049, "abbe_number": 57, "onset_of_direct_absorption_at_1_per_μm_eV": 7.31, "onset_above_band_gap_eV": 0.06, "onset_of_direct_absorption_at_10_per_μm_eV": 7.51, "direct_absorption_at_589_nm_per_μm": 0, "efficiency_of_an_ideal_solar_cell_0.5_μm_thick_by_direct_absorption_percent": 0.0}, "ground_state": {"method": "r²SCAN+rVV10", "program": "dft", "energy_above_hull_meV_per_atom": 0, "magnetic_order": "none"}, "notes_on_the_results": {"notes": ["Every transition is moved up by 1.37 eV, which makes the least direct gap 7.25 eV, as in HSE06. That is also its band gap.", "The transition across r²SCAN+rVV10's least direct gap, at the zone-boundary point k = (0.5, 0, 0.5), is forbidden or nearly so: its Kane energy 2|p|²/m is under 0.01 eV. The first transition at that point whose mean Kane energy is 1 eV or more lies 0.29 eV higher.", "The polarisations' onsets lie close together: their spread, from where one reaches 1 per μm to where all do, is 0.04 eV.", "Up to 14 eV, the mean ε₂, smoothed by 0.1 eV, has peaks of 3.6 at 8.1 eV, 0.91 at 10.2 eV, 1.4 at 11.1 eV and 1.3 at 12.8 eV."]}, "run_times": {"this_property": ["HSE06 single point with band energies (30 atoms, 18 k-points, bands at 7 k-points): 23 s on 16 vCPUs (Intel Xeon 6975P-C).", "r²SCAN+rVV10 single point with independent-particle optics (30 atoms, 54 k-points, 206 bands, k·p interpolation between the k-points): 62 s on 16 vCPUs (Intel Xeon).", "r²SCAN+rVV10 single point with independent-particle optics (30 atoms, 54 k-points, 1 k-point for the optics, 62 empty bands): 17 s on 16 vCPUs (Intel Xeon).", "Together these used 27 vCPU-minutes."]}}